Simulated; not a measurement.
{"formula": "YZr2Ga6", "space_group": "P6/mmm", "property": "orbital make-up of the electronic states", "method": {"name": "r²SCAN, with Löwdin's projections of the states", "program": "our DFT code", "known_error": "In our tests on 61 crystals, our DFT code and VASP agreed within 0.05 eV on a centre and 1 point on a share nine times in ten, but another choice of orbitals often changes a share by 10 to 60% of itself, and typically moves a centre by 0.1 eV, or by 0.3 for an early metal's d and 0.7 for a metal's p."}, "notes": ["Our DFT code projects the states on free atoms' orbitals, made orthogonal by Löwdin's method, and our own script averages over energy, so counts and shares are approximate.", "A shell's centre is the mean energy of the middle 80% of its filled states, over all its element's atoms, and its marks are the means around their 10% and 90% points. Its count includes its share of the bonds, so a formally empty shell has one too.", "Energies are from the Fermi level, and states are counted down to −17 eV. A shell may have gaps between its marks, so its centre is a mean and needn't be a level. Weight in a distant band can pull a mark far out, and the centre too.", "Densities of states are of both spins, and are converged to about 5%, except beside narrow peaks and in dips. Those at the Fermi level are averaged over about 0.1 eV, so beside a steep edge they take in its tail.", "The rest of the states lies in shells that aren't named, such as most elements' outer s, or in no orbital, as between the atoms. Most metals' empty p shells aren't projected on, so their neighbours' counts and shares take in part of that weight.", "The d shell of Y is wide enough to take in part of the neighbours' states, so its weight in the filled states and at the Fermi level can be too high."], "values": {"filled_shells": {"Y 4d": {"electrons_per_atom": 2.2, "centre_eV": -2.42, "lower_mark_eV": -7.5, "upper_mark_eV": -0.4}, "Zr 4d": {"electrons_per_atom": 3.0, "centre_eV": -1.9, "lower_mark_eV": -6.1, "upper_mark_eV": -0.4}, "Ga 4s": {"electrons_per_atom": 0.9, "centre_eV": -7.77, "lower_mark_eV": -10.1, "upper_mark_eV": -4.0}, "Ga 4p": {"electrons_per_atom": 2.3, "centre_eV": -3.42, "lower_mark_eV": -8.0, "upper_mark_eV": -1.0}}, "states_at_the_fermi_level_per_eV_per_atom": 0.29, "mean_states_per_eV_per_atom_in_ranges_from_the_fermi_level": {"−1.5 to 0 eV": 0.48, "−0.3 to 0 eV": 0.33, "0 to 0.3 eV": 0.27, "0 to 1.5 eV": 0.32}, "shares_at_the_fermi_level_percent": {"Zr 4d": 49, "Ga 4p": 26, "Y 4d": 20, "Ga 4s": 2, "the rest": 2}, "states_at_the_fermi_level_per_eV_per_atom_of_its_element": {"Y 4d": 0.52, "Zr 4d": 0.65, "Ga 4s": 0.009, "Ga 4p": 0.11}}, "structure": {"cell": {"a": 7.13, "c": 3.798}, "sites": [["Y", "1a", 0, 0, 0], ["Zr", "2c", "1/3", "2/3", 0], ["Ga", "6k", 0.3359, 0, 0.5]], "relaxed_in": "r²SCAN", "starting_structure": "a calculated one from the Alexandria database"}, "ground_state": {"method": "r²SCAN", "program": "our DFT code", "energy_above_hull_meV_per_atom": 65, "magnetic_order": "none"}, "notes_on_the_results": {"notes": ["Within 1.5 eV of the Fermi level the density of states, per eV and atom and averaged over about 0.1 eV, is highest (0.62) at −1.00 eV. Within 1.5 eV of the Fermi level it is lowest (0.14) at +0.55 eV."]}, "run_times": {"this_property": ["Our DFT code, r²SCAN single point with density of states (9 atoms, 324 k-points, 2,057-point k-mesh for the density of states): 11 s on 16 vCPUs (AMD EPYC)."]}}